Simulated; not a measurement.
{"material": "amorphous SiO₂/largely crystalline HfO₂ with an oxide layer of 75% La and 25% Al", "family": "dipole layers between amorphous silica and largely crystalline hafnia", "design": {"dopant": "La", "codopant": "Al", "share": 25}, "added_cations_1e14_per_cm2": {"Al": 1.81, "La": 5.44}, "method": "Learned potentials made this structure. NEP89 quenched the two films, and PET-MAD relaxed them, and then, with every mass set to 25 u, melted the middle of the stack at 5000 K, held it at 3200 K for 4.5 ps, cooled it to 1400 K in 9 ps and then to 100 K, and relaxed it. r²SCAN at 500 eV (PAW, Γ point, dipole correction) then relaxed it for up to 12 steps, towards 0.12 eV/Å. Atoms tagged 0 stayed where the potentials put them, and those tagged 2 moved as one body. The undoped stacks' and crystalline oxides' values were calculated beforehand in the DFT code, with the same PAW files. A threshold shift is the vacuum step of a blank, which is the same stack with a layer of HfO₂, less this stack's.", "check_against_measurements": "This method missed its check: for six elements, differences between mean shifts were 0.32 V off, where 0.25 was allowed and predicting no change gives 0.44. That supports a large change's direction, and not its size. The other quantities are unchecked. Measured with Al alone, in other stacks: +40 mV for each 10¹⁴/cm² (Suarez-Segovia et al., IEEE Electron Device Letters), and +0.12 V for 0.56 nm of its oxide (Zheng et al., IEEE Transactions on Electron Devices, 2022).", "limits": "There is no silicon channel, gate metal or fixed charge, and the layer was put at the interface by hand. The potentials have no explicit long-range electrostatics. PET-MAD's energies favour large dipoles more than r²SCAN's do, so it probably exaggerates differences between layers. The slab's free faces can set its gap. The melt's height is fixed by an assumed volume for each oxide, which the added thickness mostly repeats.", "note": "This is one small glass. Its step scatters from glass to glass by 0.6 to 1.2 V, depending on the layer, so only the mean of many is a prediction. A state's shares are as the DFT code divides it among the atoms, and another division would give other shares.", "zero_of_the_shifts": "The blank only adds HfO₂ to HfO₂, which should shift nothing, yet its vacuum step lies 0.26 ± 0.05 V from that of the stack with no layer, for an unknown cause. So the zero of these shifts is unsure by about that much, and those from the blank were mostly more negative than the measured ones.", "threshold_shift_of_all_cells_V": {"mean": -0.486, "standard_error": 0.073, "cells": 128, "mean_from_the_stack_with_no_layer": -0.221}, "r2SCAN": {"vacuum_step_hafnia_less_silica_eV": -1.97, "slab_gap_eV": 3.744, "highest_filled_state_shares": {"Si": 0.02, "O": 0.95, "Hf": 0.0, "La": 0.03, "Al": 0.0}, "lowest_empty_state_shares": {"Si": 0.0, "O": 0.39, "Hf": 0.61, "La": 0.0, "Al": 0.0}, "threshold_shift_V": 0.497, "largest_force_left_eV_per_angstrom": 0.534, "dopants": {"Al": {"effective_coordination_number": 3.93, "oxygen_bond_angstrom": 1.767, "share_of_its_oxygens_on_Si": 0.75, "share_of_its_oxygens_on_Hf": 0.0}, "La": {"effective_coordination_number": 5.16, "oxygen_bond_angstrom": 2.449, "share_of_its_oxygens_on_Si": 0.5, "share_of_its_oxygens_on_Hf": 0.45}}, "Si_O_Si_bridges": 40, "oxygens_on_one_Si": 16, "O_O_bonds": 0}, "structure_from_the_learned_potentials": {"cell_angstrom": [10.5, 10.5, 29.0], "elements": "Si Si O O O O O Si O O Si O O O Si O O O Si O O Si Si O O O O Si O O O O Si O Si O Si O Si O O O O O Si O Si Si Si O O Si Si O O O O O O Si O O O O O Si O Si Si O Si O O O O Hf O Hf Hf Hf O O O O O O Hf Hf Hf O O O Hf Hf Hf O O O O O Hf O O O O Hf Hf O O Hf O Hf O O O Hf Hf O O O Hf Hf O O Hf O Hf Hf O Hf O Hf O O O O O O O O O O O O O O O La O La O O O Al O La La O O O La O Al La", "tags": "00011101010000001100100100011011000111101101111110000000010110110001011022212212211211211212211211212222111122221212121212111122212211111111222211111111111111111111", "positions_angstrom": [[7.484, 8.54, 6.049], [7.099, 0.85, 6.038], [1.597, 6.34, 5.707], [6.491, 1.534, 11.835], [4.016, 4.184, 9.893], [8.948, 2.604, 10.787], [4.735, 9.194, 8.716], [10.223, 8.008, 13.145], [6.748, 2.186, 5.171], [7.409, 3.233, 14.026], [2.865, 2.581, 6.174], [6.34, 3.605, 7.282], [8.898, 7.745, 6.096], [1.711, 3.65, 5.737], [1.023, 4.974, 6.348], [5.766, 0.5, 6.937], [2.835, 7.659, 12.226], [7.155, 5.73, 14.003], [5.43, 6.338, 5.813], [4.28, 2.982, 5.534], [4.883, 1.838, 9.574], [6.027, 9.98, 8.188], [9.657, 0.68, 7.868], [9.91, 4.971, 9.844], [5.428, 6.012, 7.428], [2.886, 7.628, 7.664], [1.308, 4.886, 7.95], [4.255, 6.914, 12.563], [1.596, 6.38, 10.142], [9.919, 5.189, 6.157], [6.61, 0.053, 9.587], [8.467, 4.775, 12.048], [6.574, 5.019, 8.065], [10.076, 2.051, 8.662], [5.82, 3.424, 5.741], [2.309, 2.296, 10.23], [5.641, 0.845, 10.65], [0.261, 6.707, 14.032], [1.776, 7.752, 10.996], [6.456, 7.503, 5.383], [4.503, 10.437, 15.21], [5.807, 4.199, 12.09], [7.07, 8.876, 7.597], [0.308, 8.036, 11.632], [5.244, 4.856, 10.677], [6.5, 4.914, 9.66], [7.173, 4.459, 12.972], [3.464, 0.36, 16.35], [9.85, 1.369, 10.173], [3.097, 2.569, 7.774], [2.08, 8.963, 5.578], [1.762, 10.338, 6.408], [2.645, 7.499, 6.059], [8.332, 1.097, 7.058], [2.472, 10.2, 7.852], [7.482, 9.965, 5.237], [10.321, 6.966, 8.107], [2.373, 8.838, 9.984], [4.007, 6.961, 5.37], [0.549, 5.81, 9.052], [2.55, 2.568, 13.16], [2.395, 1.121, 5.653], [9.45, 10.442, 9.362], [4.444, 0.184, 11.551], [0.201, 0.15, 6.737], [9.241, 6.435, 6.986], [7.943, 5.784, 7.677], [9.596, 4.052, 11.141], [3.154, 8.936, 8.586], [0.3, 1.091, 11.492], [3.542, 2.698, 9.329], [5.884, 4.93, 5.085], [5.546, 4.174, 21.898], [5.548, 7.675, 21.892], [8.074, 0.681, 22.093], [0.08, 7.5, 19.793], [8.071, 7.679, 22.09], [4.29, 0.674, 23.476], [5.331, 0.571, 19.764], [9.539, 4.177, 23.488], [2.82, 7.672, 22.083], [2.481, 6.236, 16.271], [6.513, 7.4, 18.148], [0.299, 0.688, 21.894], [1.379, 7.66, 18.28], [8.859, 5.55, 16.721], [4.291, 4.173, 23.481], [7.884, 2.196, 18.524], [2.591, 9.369, 18.641], [5.58, 2.427, 23.856], [1.469, 4.154, 18.17], [0.295, 4.175, 21.905], [9.54, 7.678, 23.477], [8.656, 3.983, 15.49], [0.33, 4.204, 19.836], [3.14, 2.42, 23.91], [1.056, 9.403, 20.173], [9.531, 2.724, 19.614], [0.331, 9.429, 23.839], [6.47, 0.846, 18.117], [1.708, 9.425, 22.372], [0.297, 7.674, 21.894], [2.824, 0.678, 22.085], [3.141, 9.423, 23.897], [6.714, 5.942, 20.257], [0.132, 0.869, 19.794], [5.38, 4.176, 19.698], [6.688, 2.358, 20.261], [8.39, 5.933, 23.909], [9.543, 0.679, 23.479], [5.55, 0.685, 21.896], [1.704, 2.425, 22.384], [9.202, 7.852, 18.382], [5.579, 9.426, 23.843], [3.92, 7.767, 18.099], [6.956, 5.927, 22.381], [2.77, 2.523, 18.302], [8.071, 4.178, 22.102], [0.394, 9.283, 13.954], [3.141, 5.928, 23.907], [5.314, 7.668, 19.765], [6.958, 9.429, 22.38], [1.519, 2.502, 20.244], [9.466, 5.716, 19.775], [7.929, 6.03, 18.452], [3.995, 9.426, 20.081], [4.288, 7.672, 23.471], [1.703, 5.922, 22.384], [8.392, 9.428, 23.908], [2.81, 5.895, 18.247], [0.33, 5.93, 23.855], [6.956, 2.429, 22.386], [4.203, 2.353, 19.728], [5.43, 7.838, 13.226], [6.576, 9.403, 20.175], [2.431, 9.535, 16.451], [1.505, 5.96, 20.181], [6.688, 8.158, 15.511], [9.001, 0.396, 18.85], [1.528, 0.734, 18.403], [8.392, 2.427, 23.915], [5.579, 5.926, 23.848], [0.332, 2.424, 23.858], [2.82, 4.174, 22.099], [3.808, 5.939, 13.789], [4.012, 0.3, 17.936], [0.505, 3.866, 11.97], [4.763, 1.524, 13.289], [6.967, 4.153, 18.357], [9.92, 0.811, 14.43], [10.352, 3.35, 14.819], [8.46, 2.409, 16.602], [4.772, 6.324, 11.147], [7.095, 7.513, 13.922], [4.212, 5.905, 19.852], [7.634, 9.416, 17.378], [4.383, 7.804, 15.571], [2.896, 1.882, 16.316], [9.483, 9.956, 16.045], [4.021, 4.204, 18.036], [0.37, 7.995, 16.09], [8.606, 8.141, 13.268], [1.531, 2.382, 11.739], [1.74, 4.704, 14.137]]}, "structure_after_r2SCAN": {"cell_angstrom": [10.5, 10.5, 29.0], "elements": "Si Si O O O O O Si O O Si O O O Si O O O Si O O Si Si O O O O Si O O O O Si O Si O Si O Si O O O O O Si O Si Si Si O O Si Si O O O O O O Si O O O O O Si O Si Si O Si O O O O Hf O Hf Hf Hf O O O O O O Hf Hf Hf O O O Hf Hf Hf O O O O O Hf O O O O Hf Hf O O Hf O Hf O O O Hf Hf O O O Hf Hf O O Hf O Hf Hf O Hf O Hf O O O O O O O O O O O O O O O La O La O O O Al O La La O O O La O Al La", "tags": "00011101010000001100100100011011000111101101111110000000010110110001011022212212211211211212211211212222111122221212121212111122212211111111222211111111111111111111", "positions_angstrom": [[7.484, 8.54, 6.049], [7.099, 0.85, 6.038], [1.597, 6.34, 5.707], [6.594, 1.173, 12.026], [3.837, 4.275, 9.719], [8.743, 2.56, 10.711], [4.735, 9.194, 8.716], [9.703, 8.132, 12.698], [6.748, 2.186, 5.171], [7.235, 3.225, 13.752], [2.865, 2.581, 6.174], [6.34, 3.605, 7.282], [8.898, 7.745, 6.096], [1.711, 3.65, 5.737], [1.023, 4.974, 6.348], [5.766, 0.5, 6.937], [2.486, 7.561, 12.231], [6.873, 5.714, 13.782], [5.43, 6.338, 5.813], [4.28, 2.982, 5.534], [4.921, 2.01, 9.77], [6.027, 9.98, 8.188], [9.657, 0.68, 7.868], [9.777, 4.916, 9.695], [5.428, 6.012, 7.428], [2.886, 7.628, 7.664], [1.308, 4.886, 7.95], [3.969, 6.905, 12.499], [1.492, 6.302, 10.151], [9.919, 5.189, 6.157], [6.556, 0.1, 9.591], [8.216, 4.811, 11.809], [6.574, 5.019, 8.065], [10.076, 2.051, 8.662], [5.82, 3.424, 5.741], [2.266, 2.288, 10.235], [5.624, 0.826, 10.719], [-0.218, 7.026, 13.788], [1.571, 7.736, 10.899], [6.456, 7.503, 5.383], [4.018, 10.622, 15.108], [5.563, 4.108, 11.918], [7.07, 8.876, 7.597], [0.042, 8.062, 11.305], [5.042, 4.898, 10.551], [6.379, 4.963, 9.648], [6.94, 4.45, 12.732], [2.828, 0.613, 16.093], [9.753, 1.377, 10.126], [3.097, 2.569, 7.774], [2.08, 8.963, 5.578], [1.762, 10.338, 6.408], [2.645, 7.499, 6.059], [8.332, 1.097, 7.058], [2.472, 10.2, 7.852], [7.482, 9.965, 5.237], [10.321, 6.966, 8.107], [2.341, 8.785, 9.97], [4.007, 6.961, 5.37], [0.486, 5.765, 9.02], [2.392, 2.753, 13.07], [2.395, 1.121, 5.653], [9.385, 10.444, 9.345], [4.319, 0.28, 11.53], [0.201, 0.15, 6.737], [9.241, 6.435, 6.986], [7.943, 5.784, 7.677], [9.386, 4.051, 10.994], [3.154, 8.936, 8.586], [0.163, 1.173, 11.456], [3.502, 2.709, 9.336], [5.884, 4.93, 5.085], [4.598, 4.537, 21.539], [4.601, 8.038, 21.533], [7.126, 1.044, 21.734], [-0.83, 7.866, 19.422], [7.123, 8.042, 21.73], [3.342, 1.037, 23.117], [4.468, 0.911, 19.396], [8.592, 4.54, 23.129], [1.872, 8.034, 21.724], [1.913, 6.511, 15.933], [5.519, 7.76, 17.675], [-0.649, 1.05, 21.535], [0.448, 8.011, 17.874], [8.138, 5.944, 16.527], [3.343, 4.535, 23.122], [7.03, 2.602, 18.22], [1.724, 9.693, 18.316], [4.632, 2.789, 23.496], [0.587, 4.516, 17.809], [-0.652, 4.538, 21.546], [8.592, 8.04, 23.118], [8.192, 4.396, 15.294], [-0.583, 4.569, 19.464], [2.192, 2.783, 23.551], [0.158, 9.76, 19.816], [8.634, 3.061, 19.373], [-0.616, 9.792, 23.48], [5.65, 1.241, 17.768], [0.76, 9.788, 22.012], [-0.65, 8.036, 21.535], [1.876, 1.04, 21.726], [2.193, 9.785, 23.538], [5.802, 6.364, 19.89], [-0.708, 1.234, 19.42], [4.486, 4.528, 19.335], [5.762, 2.732, 19.925], [7.442, 6.295, 23.55], [8.595, 1.041, 23.12], [4.603, 1.048, 21.537], [0.756, 2.788, 22.025], [8.181, 8.296, 18.19], [4.631, 9.788, 23.484], [3.002, 8.098, 17.815], [6.008, 6.29, 22.022], [1.906, 2.903, 17.93], [7.123, 4.541, 21.742], [-0.427, 9.571, 13.39], [2.193, 6.29, 23.548], [4.405, 8.03, 19.409], [6.01, 9.792, 22.021], [0.629, 2.879, 19.886], [8.561, 6.077, 19.411], [7.04, 6.452, 18.088], [3.068, 9.751, 19.807], [3.341, 8.035, 23.112], [0.756, 6.285, 22.024], [7.445, 9.791, 23.548], [1.927, 6.249, 17.92], [-0.618, 6.292, 23.496], [6.008, 2.791, 22.027], [3.31, 2.683, 19.342], [5.075, 7.942, 13.062], [5.677, 9.75, 19.823], [1.667, 9.923, 16.089], [0.589, 6.315, 19.834], [6.4, 8.14, 15.255], [8.2, 0.783, 18.424], [0.734, 1.094, 18.056], [7.444, 2.79, 23.556], [4.632, 6.289, 23.489], [-0.616, 2.787, 23.499], [1.872, 4.536, 21.74], [3.654, 5.94, 13.759], [3.281, 0.452, 17.675], [0.255, 3.883, 11.863], [4.393, 1.622, 13.262], [6.076, 4.552, 18.042], [8.706, 1.057, 13.435], [9.957, 3.926, 14.741], [7.757, 2.928, 16.432], [4.541, 6.319, 11.104], [6.724, 7.541, 13.646], [3.303, 6.25, 19.525], [6.884, 9.867, 16.947], [4.006, 7.863, 15.472], [2.381, 2.177, 16.058], [8.526, 10.412, 15.372], [3.162, 4.573, 17.692], [-0.353, 8.626, 15.571], [8.084, 8.051, 12.68], [1.386, 2.482, 11.686], [1.351, 5.017, 14.052]]}, "run_times": ["melt and quench of 2 cells with the learned potential PET-MAD, 64 runs (164 atoms): 2,437 to 4,564 s each on 4 vCPUs (AMD EPYC, Intel Xeon).", "r²SCAN relaxation, 128 runs (164 atoms): 139 to 1,220 s each on 16 vCPUs (AMD EPYC, Intel Xeon).", "HSE06 single point, 4 runs (164 atoms): 522 to 1,167 s each on 16 vCPUs (AMD EPYC, Intel Xeon)."]}